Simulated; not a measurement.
{"formula": "La2Zn2InGa", "space_group": "P3m1", "property": "Bader charges", "method": {"name": "r²SCAN, with Bader's analysis of the density", "program": "our DFT code", "known_error": "In our tests on over 100 crystals, our DFT code's and VASP's mean charges of an element differed by 0.01 e in the median, and by about 0.3 e at most, in perchlorates, where our DFT code's match a calculation with all the electrons."}, "notes": ["A Bader charge is not an oxidation state: in a salt it's usually smaller, and in an alloy it also counts how the atoms share the space.", "Our own script averages the atoms' charges, and gives any maximum of the density on a bond between two like atoms of a non-metal or metalloid to those atoms.", "Electrons between the atoms, as in an electride, count as an atom's unless the density has a maximum there."], "structure": {"cell": {"a": 4.666, "c": 7.791}, "sites": [["La", "1a", 0, 0, 0], ["La", "1a", 0, 0, 0.4853], ["Zn", "1b", "1/3", "2/3", 0.2082], ["Zn", "1c", "2/3", "1/3", 0.6947], ["In", "1b", "1/3", "2/3", 0.7682], ["Ga", "1c", "2/3", "1/3", 0.2764]], "relaxed_in": "r²SCAN", "starting_structure": "a calculated one from the Open Quantum Materials Database"}, "values": {"mean_charges_e": {"La": 1.39, "Zn": -0.54, "In": -0.82, "Ga": -0.88}, "mean_basin_volumes_Å3": {"La": 24.0, "Zn": 21.8, "In": 29.5, "Ga": 25.9}}, "ground_state": {"method": "r²SCAN", "program": "our DFT code", "energy_above_hull_meV_per_atom": 13, "magnetic_order": "none"}, "run_times": {"this_property": ["Our DFT code, r²SCAN single point with Bader charges (6 atoms, 756 k-points): 28 s on 4 vCPUs (AMD EPYC)."]}}